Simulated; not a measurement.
{"material": "amorphous SiO₂/largely crystalline HfO₂ with an oxide layer of 50% Mo and 50% Zr", "family": "dipole layers between amorphous silica and largely crystalline hafnia", "design": {"dopant": "Zr", "codopant": "Mo", "share": 50}, "added_cations_1e14_per_cm2": {"Mo": 3.63, "Zr": 3.63}, "method": "Learned potentials made this structure. NEP89 quenched the two films, and PET-MAD relaxed them, and then, with every mass set to 25 u, melted the middle of the stack at 5000 K, held it at 3200 K for 4.5 ps, cooled it to 1400 K in 9 ps and then to 100 K, and relaxed it. r²SCAN at 500 eV (PAW, Γ point, dipole correction) then relaxed it for up to 12 steps, towards 0.12 eV/Å. Atoms tagged 0 stayed where the potentials put them, and those tagged 2 moved as one body. The undoped stacks' and crystalline oxides' values were calculated beforehand in the DFT code, with the same PAW files. A threshold shift is the vacuum step of a blank, which is the same stack with a layer of HfO₂, less this stack's.", "check_against_measurements": "This method missed its check: for six elements, differences between mean shifts were 0.32 V off, where 0.25 was allowed and predicting no change gives 0.44. That supports a large change's direction, and not its size. The other quantities are unchecked. No measured shift was compared for Mo. No measured shift was compared for Zr.", "limits": "There is no silicon channel, gate metal or fixed charge, and the layer was put at the interface by hand. The potentials have no explicit long-range electrostatics. PET-MAD's energies favour large dipoles more than r²SCAN's do, so it probably exaggerates differences between layers. The slab's free faces can set its gap. The melt's height is fixed by an assumed volume for each oxide, which the added thickness mostly repeats.", "note": "This is one small glass. Its step scatters from glass to glass by 0.6 to 1.2 V, depending on the layer, so only the mean of many is a prediction. A state's shares are as the DFT code divides it among the atoms, and another division would give other shares.", "zero_of_the_shifts": "The blank only adds HfO₂ to HfO₂, which should shift nothing, yet its vacuum step lies 0.26 ± 0.05 V from that of the stack with no layer, for an unknown cause. So the zero of these shifts is unsure by about that much, and those from the blank were mostly more negative than the measured ones. This layer's mean shift is negative from the blank and positive from the stack with no layer, so the calculation doesn't show which way it moves a threshold.", "threshold_shift_of_all_cells_V": {"mean": -0.153, "standard_error": 0.071, "cells": 123, "mean_from_the_stack_with_no_layer": 0.115}, "r2SCAN": {"vacuum_step_hafnia_less_silica_eV": -1.965, "slab_gap_eV": 3.112, "highest_filled_state_shares": {"O": 0.96, "Si": 0.03, "Hf": 0.0, "Zr": 0.01, "Mo": 0.0}, "lowest_empty_state_shares": {"O": 0.39, "Si": 0.0, "Hf": 0.03, "Zr": 0.06, "Mo": 0.52}, "threshold_shift_V": 0.037, "largest_force_left_eV_per_angstrom": 0.327, "dopants": {"Mo": {"effective_coordination_number": 3.98, "oxygen_bond_angstrom": 1.777, "share_of_its_oxygens_on_Si": 0.0, "share_of_its_oxygens_on_Hf": 0.47}, "Zr": {"effective_coordination_number": 5.08, "oxygen_bond_angstrom": 2.061, "share_of_its_oxygens_on_Si": 0.19, "share_of_its_oxygens_on_Hf": 0.48}}, "Si_O_Si_bridges": 46, "oxygens_on_one_Si": 4, "O_O_bonds": 0}, "structure_from_the_learned_potentials": {"cell_angstrom": [10.5, 10.5, 30.0], "elements": "O O O O Si O O Si Si Si O O Si O O O O Si Si O O O O O Si Si O Si O O O O O Si Si Si O Si Si Si Si O O O O O O Si O O O O O O O O O O Si Si Si O O Si O O Si O O O Si O O O O O Hf O O Hf O O O O Hf O O O O O O O Hf O Hf O Hf O O Hf O O Hf Hf Hf Hf O Hf Hf O O Hf O O Hf O O O O O O Hf Hf O Hf O O O O O Hf Hf Hf O O Hf O Hf O O Hf O O O O O O O O Zr O O O O Mo O O O O Mo Zr O Zr Mo O O Zr O O O O Mo", "tags": "1011010000011000100100010110010101111111100011011001010111101110100100012111122221221221111122111222111211122112121221212111211212122222122112221111111111111111111111111111", "positions_angstrom": [[1.085, 5.916, 10.67], [8.428, 9.501, 7.407], [1.204, 2.332, 9.643], [1.705, 5.763, 13.149], [6.46, 1.243, 5.93], [8.021, 7.967, 12.274], [7.334, 5.438, 5.647], [0.918, 10.482, 6.445], [5.293, 10.36, 8.175], [8.407, 6.592, 6.106], [3.147, 2.494, 6.013], [1.459, 1.184, 12.331], [6.918, 8.458, 11.194], [2.041, 4.934, 5.984], [6.105, 4.55, 7.897], [6.341, 0.931, 7.523], [5.082, 10.428, 9.762], [0.314, 2.493, 8.257], [7.405, 8.448, 8.102], [1.792, 9.396, 10.249], [0.814, 1.424, 7.167], [8.409, 8.034, 5.275], [5.873, 8.886, 7.714], [4.757, 5.27, 10.034], [0.693, 5.272, 6.851], [5.111, 0.157, 11.379], [5.61, 1.676, 11.771], [3.574, 0.929, 6.059], [9.287, 2.164, 8.65], [5.422, 2.761, 9.568], [3.861, 0.274, 7.534], [3.682, 10.224, 11.949], [2.281, 0.068, 5.546], [0.53, 9.273, 9.233], [3.146, 6.54, 12.994], [0.709, 5.126, 12.032], [7.034, 5.669, 11.474], [0.154, 6.313, 9.426], [9.077, 1.184, 9.92], [8.406, 4.919, 11.031], [2.397, 9.216, 11.767], [7.872, 6.982, 7.598], [10.147, 10.115, 5.496], [5.003, 0.852, 5.26], [6.35, 9.777, 11.943], [10.274, 7.865, 9.452], [0.218, 3.897, 7.516], [6.579, 2.305, 10.611], [1.33, 9.274, 12.962], [9.927, 5.966, 6.08], [1.153, 6.205, 8.079], [5.56, 7.586, 11.012], [7.592, 0.254, 5.27], [3.013, 7.711, 11.909], [3.555, 4.084, 8.024], [7.489, 1.046, 10.112], [4.46, 5.664, 12.518], [9.236, 5.445, 9.687], [0.825, 2.196, 11.275], [6.264, 4.364, 6.265], [5.45, 6.008, 11.277], [9.894, 10.334, 9.647], [1.188, 3.62, 11.907], [4.898, 4.13, 8.938], [9.733, 1.853, 11.24], [6.743, 2.852, 5.816], [3.355, 4.049, 6.398], [3.163, 5.91, 19.038], [0.94, 9.397, 7.649], [4.732, 4.597, 5.71], [8.635, 9.6, 5.798], [7.546, 8.576, 9.711], [4.593, 9.535, 22.924], [6.715, 9.162, 15.253], [0.716, 0.927, 20.496], [8.418, 6.11, 19.16], [9.628, 4.414, 19.354], [7.362, 0.788, 24.684], [2.064, 9.533, 22.718], [0.822, 2.535, 24.306], [7.362, 7.791, 24.696], [8.423, 9.532, 19.067], [7.362, 4.284, 24.69], [4.919, 4.289, 24.732], [4.477, 0.895, 19.336], [4.918, 7.783, 24.735], [4.598, 2.537, 22.919], [8.468, 7.811, 21.083], [8.477, 0.77, 21.069], [0.63, 4.241, 20.795], [5.749, 2.618, 19.069], [7.056, 1.459, 15.802], [6.067, 2.536, 24.313], [9.84, 9.534, 22.927], [4.566, 4.248, 19.518], [1.245, 9.411, 15.719], [7.158, 2.524, 20.601], [4.92, 0.788, 24.735], [7.313, 6.044, 22.735], [6.066, 9.535, 24.316], [5.439, 4.999, 16.308], [3.194, 7.703, 21.004], [1.846, 2.58, 20.571], [0.817, 6.036, 24.309], [8.895, 2.398, 15.757], [1.871, 9.561, 20.542], [8.671, 2.551, 19.271], [3.479, 7.785, 23.204], [6.062, 6.036, 24.316], [0.395, 6.049, 19.038], [7.639, 6.637, 15.462], [8.726, 7.787, 23.217], [9.901, 1.894, 14.25], [7.312, 9.537, 22.731], [7.048, 6.082, 20.603], [4.596, 6.037, 22.916], [10.174, 4.289, 24.737], [3.213, 4.272, 21.059], [2.115, 7.789, 24.682], [5.958, 0.662, 20.659], [9.842, 6.039, 22.923], [1.776, 6.03, 20.576], [7.246, 9.571, 20.682], [3.211, 0.851, 21.056], [3.482, 4.287, 23.201], [4.407, 7.702, 17.256], [8.441, 4.359, 21.043], [2.069, 2.538, 22.718], [5.632, 10.464, 17.853], [2.115, 4.282, 24.675], [4.36, 7.62, 19.24], [3.484, 0.786, 23.201], [8.73, 4.288, 23.216], [10.175, 0.787, 24.735], [9.845, 2.539, 22.923], [0.82, 9.533, 24.308], [0.706, 7.801, 20.839], [8.732, 0.787, 23.213], [2.115, 0.783, 24.672], [5.974, 8.014, 20.414], [9.772, 7.792, 19.358], [2.066, 6.042, 22.722], [10.173, 7.784, 24.74], [7.317, 2.541, 22.729], [10.102, 7.235, 14.563], [3.447, 9.565, 19.214], [0.51, 9.475, 19.002], [3.548, 6.943, 14.511], [5.656, 5.914, 19.098], [8.312, 8.322, 14.167], [0.074, 3.834, 16.052], [7.697, 3.454, 10.849], [3.24, 2.525, 19.045], [7.605, 3.926, 14.668], [7.204, 5.019, 15.963], [4.483, 0.414, 15.312], [9.726, 7.925, 17.214], [5.957, 4.272, 20.972], [9.56, 5.096, 12.201], [1.453, 3.102, 16.835], [3.673, 6.216, 16.3], [0.75, 2.998, 18.585], [0.707, 0.352, 14.064], [0.48, 7.854, 15.972], [2.825, 4.208, 16.673], [9.668, 1.212, 17.136], [9.694, 0.668, 19.055], [1.651, 6.664, 16.542], [1.766, 1.668, 15.898], [8.244, 4.244, 17.204], [9.435, 9.841, 14.299], [5.95, 0.071, 16.061]]}, "structure_after_r2SCAN": {"cell_angstrom": [10.5, 10.5, 30.0], "elements": "O O O O Si O O Si Si Si O O Si O O O O Si Si O O O O O Si Si O Si O O O O O Si Si Si O Si Si Si Si O O O O O O Si O O O O O O O O O O Si Si Si O O Si O O Si O O O Si O O O O O Hf O O Hf O O O O Hf O O O O O O O Hf O Hf O Hf O O Hf O O Hf Hf Hf Hf O Hf Hf O O Hf O O Hf O O O O O O Hf Hf O Hf O O O O O Hf Hf Hf O O Hf O Hf O O Hf O O O O O O O O Zr O O O O Mo O O O O Mo Zr O Zr Mo O O Zr O O O O Mo", "tags": "1011010000011000100100010110010101111111100011011001010111101110100100012111122221221221111122111222111211122112121221212111211212122222122112221111111111111111111111111111", "positions_angstrom": [[1.055, 6.085, 10.722], [8.428, 9.501, 7.407], [1.272, 2.373, 9.579], [1.74, 5.787, 13.189], [6.46, 1.243, 5.93], [8.112, 8.05, 12.226], [7.334, 5.438, 5.647], [0.918, 10.482, 6.445], [5.293, 10.36, 8.175], [8.407, 6.592, 6.106], [3.147, 2.494, 6.013], [1.681, 1.333, 12.226], [6.939, 8.478, 11.189], [2.041, 4.934, 5.984], [6.105, 4.55, 7.897], [6.341, 0.931, 7.523], [5.106, 10.435, 9.765], [0.314, 2.493, 8.257], [7.405, 8.448, 8.102], [1.829, 9.32, 10.18], [0.814, 1.424, 7.167], [8.409, 8.034, 5.275], [5.873, 8.886, 7.714], [4.806, 5.267, 10.048], [0.693, 5.272, 6.851], [5.112, 0.157, 11.378], [5.614, 1.672, 11.774], [3.574, 0.929, 6.059], [9.287, 2.164, 8.65], [5.45, 2.767, 9.576], [3.861, 0.274, 7.534], [3.691, 10.178, 11.93], [2.281, 0.068, 5.546], [0.526, 9.262, 9.215], [3.193, 6.54, 13.016], [0.737, 5.209, 12.043], [7.072, 5.671, 11.537], [0.148, 6.344, 9.424], [9.123, 1.201, 9.941], [8.438, 4.917, 11.072], [2.41, 9.18, 11.698], [7.872, 6.982, 7.598], [10.147, 10.115, 5.496], [5.003, 0.852, 5.26], [6.35, 9.78, 11.961], [10.214, 7.879, 9.389], [0.218, 3.897, 7.516], [6.597, 2.308, 10.627], [1.254, 9.355, 12.808], [9.927, 5.966, 6.08], [1.153, 6.205, 8.079], [5.598, 7.574, 11.057], [7.592, 0.254, 5.27], [3.012, 7.693, 11.92], [3.555, 4.084, 8.024], [7.543, 1.055, 10.178], [4.483, 5.644, 12.532], [9.264, 5.429, 9.721], [0.932, 2.289, 11.195], [6.264, 4.364, 6.265], [5.489, 5.995, 11.306], [9.942, 10.351, 9.686], [1.256, 3.735, 11.78], [4.898, 4.13, 8.938], [9.85, 1.895, 11.218], [6.743, 2.852, 5.816], [3.355, 4.049, 6.398], [3.347, 6.678, 18.711], [0.94, 9.397, 7.649], [4.732, 4.597, 5.71], [8.635, 9.6, 5.798], [7.54, 8.603, 9.705], [4.821, 10.338, 22.722], [6.814, 9.399, 15.19], [0.956, 1.723, 20.344], [8.649, 6.937, 19.04], [9.829, 5.204, 19.197], [7.59, 1.592, 24.482], [2.292, 10.337, 22.516], [1.05, 3.339, 24.105], [7.59, 8.594, 24.494], [8.644, 10.345, 18.881], [7.59, 5.087, 24.488], [5.146, 5.093, 24.531], [4.693, 1.667, 19.132], [5.146, 8.587, 24.533], [4.825, 3.341, 22.717], [8.687, 8.638, 20.909], [8.718, 1.56, 20.876], [0.87, 5.014, 20.586], [5.997, 3.354, 18.829], [7.199, 1.608, 15.468], [6.295, 3.339, 24.111], [10.068, 10.338, 22.725], [4.84, 5.02, 19.191], [1.564, 9.872, 15.496], [7.363, 3.306, 20.398], [5.148, 1.591, 24.533], [7.541, 6.847, 22.533], [6.293, 10.338, 24.114], [5.296, 5.352, 16.817], [3.442, 8.437, 20.776], [2.097, 3.379, 20.36], [1.045, 6.839, 24.107], [8.936, 2.68, 15.371], [2.078, 10.363, 20.357], [8.882, 3.338, 19.109], [3.707, 8.589, 23.002], [6.289, 6.84, 24.114], [0.608, 6.839, 18.875], [7.314, 6.921, 15.314], [8.954, 8.591, 23.016], [9.903, 1.908, 13.973], [7.54, 10.34, 22.529], [7.253, 6.906, 20.421], [4.824, 6.841, 22.714], [10.402, 5.093, 24.536], [3.476, 5.093, 20.804], [2.343, 8.592, 24.48], [6.178, 1.453, 20.455], [10.07, 6.842, 22.721], [2.026, 6.803, 20.361], [7.463, 10.369, 20.484], [3.452, 1.65, 20.86], [3.71, 5.09, 22.999], [4.478, 8.405, 17.012], [8.669, 5.161, 20.869], [2.296, 3.342, 22.516], [5.721, 11.073, 17.665], [2.343, 5.086, 24.473], [4.57, 8.442, 19.0], [3.712, 1.589, 23.0], [8.958, 5.091, 23.014], [10.403, 1.59, 24.534], [10.072, 3.343, 22.722], [1.048, 10.337, 24.106], [0.953, 8.587, 20.664], [8.96, 1.59, 23.011], [2.343, 1.587, 24.47], [6.187, 8.861, 20.183], [10.002, 8.593, 19.206], [2.294, 6.846, 22.52], [10.401, 8.587, 24.538], [7.545, 3.345, 22.527], [9.938, 7.299, 14.683], [3.616, 10.352, 19.037], [0.716, 10.28, 18.841], [3.65, 7.046, 14.473], [5.853, 6.778, 18.961], [8.321, 8.432, 14.123], [-0.105, 4.242, 15.638], [7.718, 3.452, 10.907], [3.48, 3.307, 18.846], [7.404, 4.162, 14.932], [7.018, 5.403, 16.133], [4.6, 0.658, 15.014], [9.864, 8.695, 17.096], [6.2, 5.047, 20.685], [9.593, 5.09, 12.244], [1.295, 3.61, 16.532], [3.582, 6.782, 16.384], [0.871, 3.672, 18.379], [0.885, 0.53, 13.893], [0.417, 8.48, 15.708], [2.583, 4.785, 16.381], [9.808, 1.92, 16.952], [9.917, 1.467, 18.926], [1.615, 7.329, 16.35], [1.837, 2.17, 15.75], [8.221, 5.118, 17.342], [9.712, 9.778, 14.5], [6.007, 0.339, 15.868]]}, "run_times": ["melt and quench of 2 cells with the learned potential PET-MAD, 64 runs (172 atoms): 2,144 to 6,633 s each on 4 vCPUs (AMD EPYC, Intel Xeon).", "r²SCAN relaxation, 127 runs (172 atoms): 118 to 975 s each on 16 vCPUs (AMD EPYC, Intel Xeon).", "HSE06 single point, 4 runs (172 atoms): 532 to 841 s each on 16 vCPUs (AMD EPYC)."]}